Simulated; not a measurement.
{"formula": "Ta2Ir2SnGe", "space_group": "Pm", "property": "refractive index and optical absorption", "method": {"name": "r²SCAN by independent particles, moved to HSE06's gap, without excitons, local fields, phonons or spin–orbit coupling", "program": "dft", "known_error": "In our tests on 54 crystals with direct gaps over 1.2 eV, it missed the refractive index measured below the gap by 3% on average, while Abbe numbers were about a quarter too high, and absorption near the edge was often only half the measured."}, "notes": ["If p, d or f levels of Ir form a band edge, spin–orbit coupling mixes them, which can brighten a weak or forbidden transition, though not one that parity forbids.", "The onsets share the error of HSE06's gap. In our tests on nine compounds of Pd, Pt or Ir without moments, none an oxide, fluoride or chloride, HSE06 missed the measured gap by 0.3 eV on average, either way.", "The remaining notes are on the crystal's structure and ground state.", "In an intermetallic compound, boride, carbide or silicide of a transition metal, the gap in r²SCAN can be too wide as well as too narrow."], "caution": "Some of these results are doubtful; see the notes after them.", "structure": {"cell": {"a": 10.549, "b": 4.305, "c": 10.559, "beta": 109.48}, "sites": [["Ta", "1a", 0, 0, 0], ["Ta", "1a", 0.2444, 0, 0.7519], ["Ta", "1a", 0.4943, 0, 0.4901], ["Ta", "1a", 0.7496, 0, 0.2475], ["Ta", "1b", 0.1217, 0.5, 0.367], ["Ta", "1b", 0.3703, 0.5, 0.1227], ["Ta", "1b", 0.6263, 0.5, 0.8763], ["Ta", "1b", 0.8696, 0.5, 0.6219], ["Ir", "1a", 0.2437, 0, 0.9993], ["Ir", "1a", 0.4975, 0, 0.7479], ["Ir", "1a", 0.7407, 0, 0.4913], ["Ir", "1a", 0.9994, 0, 0.2437], ["Ir", "1b", 0.12, 0.5, 0.6289], ["Ir", "1b", 0.3699, 0.5, 0.3648], ["Ir", "1b", 0.6289, 0.5, 0.128], ["Ir", "1b", 0.8779, 0.5, 0.878], ["Sn", "1a", 0.4977, 0, 0.9995], ["Sn", "1a", 0.7479, 0, 0.7471], ["Sn", "1a", 0.9969, 0, 0.4966], ["Sn", "1b", 0.3704, 0.5, 0.6206], ["Ge", "1a", 0.2468, 0, 0.2459], ["Ge", "1b", 0.1217, 0.5, 0.8748], ["Ge", "1b", 0.6213, 0.5, 0.3702], ["Ge", "1b", 0.8742, 0.5, 0.123]], "relaxed_in": "r²SCAN", "starting_structure": "a calculated one from the Open Quantum Materials Database"}, "values": {"refractive_index_at_long_wavelengths": 3.92, "electronic_permittivity": 15.4, "refractive_index_at_589_nm": 4.68, "refractive_index_at_589_nm_by_polarisation": {"along b": 4.67, "at 7° from a": 4.68, "nearly perpendicular to the ab plane": 4.7}, "birefringence_at_long_wavelengths": 0.004, "birefringence_at_589_nm": 0.024, "abbe_number": null, "onset_of_direct_absorption_at_1_per_μm_eV": 2.29, "onset_above_band_gap_eV": 0.74, "onset_of_direct_absorption_at_10_per_μm_eV": 2.58, "direct_absorption_at_589_nm_per_μm": 0.22, "efficiency_of_an_ideal_solar_cell_0.5_μm_thick_by_direct_absorption_percent": 11.8}, "ground_state": {"method": "r²SCAN", "program": "dft", "energy_above_hull_meV_per_atom": 17, "magnetic_order": "none"}, "notes_on_the_results": {"notes": ["Every transition is moved up by 0.44 eV, which makes the least direct gap 1.77 eV, as in HSE06. The band gap in HSE06 is 1.55 eV, and without phonons nothing is absorbed between the two.", "The transition across r²SCAN's least direct gap, at Γ, is forbidden or nearly so: its Kane energy 2|p|²/m is under 0.01 eV. The first transition at that point whose mean Kane energy is 1 eV or more lies 0.62 eV higher.", "Direct absorption that is under 1 per μm, but can still matter in a thick piece, begins at the least direct gap of 1.77 eV.", "The polarisations' onsets lie close together: their spread, from where one reaches 1 per μm to where all do, is 0.06 eV.", "Up to 9 eV, the mean ε₂, smoothed by 0.1 eV, has peaks of 28 at 3.5 eV and 19 at 5.7 eV.", "Light of 589 nm lies above the direct gap, so the index there is the real part of a complex one, which we haven't tested and which can change fast with the wavelength. The mean index rises by 1.1271 from 656 to 486 nm, for an Abbe number of 3.3, which doesn't count, since the crystal absorbs at or near those wavelengths.", "Sunlight (AM1.5G) offers 27.3 mA/cm² above the band gap of 1.55 eV, of which a film 500 nm thick on a mirror, with no reflection at its front, absorbs 10.5 by direct transitions. With only the radiative loss of a perfect absorber with that gap, a film's efficiency would be 11.8%.", "Spin–orbit coupling, which is left out, narrows the least direct gap by 0.09 eV, and may move the onsets by as much."]}, "run_times": {"this_property": ["HSE06 single point with band energies (24 atoms, 48 k-points, bands at 5 k-points): 90 s on 32 vCPUs (Intel Xeon).", "r²SCAN single point with independent-particle optics (24 atoms, 40 k-points, 20-point k-mesh for the optics, 345 bands, k·p interpolation between the k-points): 8.5 min on 4 vCPUs (Intel Xeon).", "r²SCAN single point with independent-particle optics (24 atoms, 40 k-points, 1 k-point for the optics, 113 empty bands): 3.3 min on 4 vCPUs (Intel Xeon).", "Together these used 95 vCPU-minutes."]}}